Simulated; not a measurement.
{"formula": "V4Ru5Zn", "space_group": "P4/mmm", "property": "magnetic ground state among collinear orders", "method": {"name": "r²SCAN", "program": "dft", "known_error": "On metals of V to Ni other than oxides and halides in our tests, it told rightly whether a magnet has a net moment or is an antiferromagnet in 82 of 96, made strong magnets' net moments 14% too large on average, and gave moments to 13 of 22 that have no magnetic order. Its competing phases and elements may have used any of our builds. Put on one zero, their energies agreed within 0.13 meV per atom in nine of ten, but about one magnetic run in fifty ended in another state."}, "notes": ["The moments are spins alone, and a site's is that within a sphere whose radius is about 0.4 of its atom's shortest bond.", "A label such as V1 counts that element's sites, in the structure's order.", "The polarisation is averaged over about 0.1 eV.", "Moments that are too large can reverse the polarisation's sign, as they do in iron.", "In our tests r²SCAN made most magnetic metals' net moments too large, a few by over half. A weak moment can be several times too large, and even a large one may not be real."], "caution": "Some of these results are doubtful; see the notes after them.", "structure": {"cell": {"a": 2.99, "c": 14.962}, "sites": [["V", "2g", 0, 0, 0.1009], ["V", "2g", 0, 0, 0.3059], ["Ru", "1c", 0.5, 0.5, 0], ["Ru", "2h", 0.5, 0.5, 0.1977], ["Ru", "2h", 0.5, 0.5, 0.3935], ["Zn", "1b", 0, 0, 0.5]], "relaxed_in": "r²SCAN", "starting_structure": "a calculated one from the Open Quantum Materials Database"}, "values": {"magnetic_order": "ferromagnetic", "kind_of_order_is_decided_in_this_method": false, "net_moment_μB_per_formula_unit": 1.52, "magnetisation_T": 0.13, "site_moments_μB": {"V1": 0.58, "V2": 0.37, "Ru1": -0.06, "Ru2": -0.12, "Ru3": -0.12}, "spin_polarisation_at_fermi_level_percent": 58, "list_of_orders": [{"order": "parallel spins", "energy_meV_per_magnetic_atom": 0}, {"order": "spins opposed in none of the V1–V1 pairs at 3.02 Å and all of the V2–V2 pairs at 5.81 Å", "energy_meV_per_magnetic_atom": 0.0}, {"order": "spins opposed in all of the V1–V1 pairs at 3.02 Å and all of the V2–V2 pairs at 5.81 Å", "energy_meV_per_magnetic_atom": 4.0}]}, "ground_state": {"method": "r²SCAN", "program": "dft", "energy_above_hull_meV_per_atom": 19}, "notes_on_the_results": {"notes": ["By their coarse meshes of k-points, the list's energies can be several meV off.", "The magnetic order is undecided, since the lowest states are too close to rank with confidence. One of them has opposed spins and no net moment, and the values are for another. DFT often gives a metal weak moments that the real one lacks, so this one's may not be real.", "This is the lowest state found from 28 collinear starts. The list's distances and energies, per V, are from rougher runs with fewer k-points, on the structure relaxed from parallel spins. With the full k-points, and relaxed only where that promised a gain, the best other state lies within 0.1 meV per V of it. The list leaves out further states, from +4.0 up."]}}